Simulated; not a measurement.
{"formula": "PbMoO3(SeO3)", "space_group": "P-1", "property": "electric field gradients and quadrupole couplings", "method": {"name": "r²SCAN", "program": "dft", "known_error": "In our tests on 74 crystals, 83 quadrupole couplings of various elements lay typically 10% from the measured ones, and within 25% four times in five, though small ones can be far off."}, "notes": ["The gradients are for atoms at rest. Vzz is the tensor's principal value of largest size. A coupling is the size of eQVzz/h, for the isotope's tabulated quadrupole moment Q (Stone, IAEA, INDC(NDS)-0833, 2021). A site's number counts its element's sites in the structure's order.", "Spin–orbit coupling is left out, which can move the gradients at and beside Pb. In our tests it moved some heavy elements' by next to nothing, and Bi's in Bi₂Se₃ by over half.", "We haven't compared a gradient at Pb1 and Pb2 with measurement, so the known error doesn't cover it.", "The remaining notes are on the crystal's structure and ground state.", "The gap in r²SCAN is typically 20 to 30% too narrow, by our tests."], "caution": "Some of these results are doubtful; see the notes after them.", "values": {"sites": {"Pb1": {"Vzz_1e21_V_per_m2": 6.25, "asymmetry": 0.55}, "Pb2": {"Vzz_1e21_V_per_m2": -8.09, "asymmetry": 0.4}, "Mo1": {"Vzz_1e21_V_per_m2": 5.39, "asymmetry": 0.35, "isotope": "95Mo", "quadrupole_coupling_size_MHz": 2.87, "highest_NQR_line_MHz": 0.841}, "Mo2": {"Vzz_1e21_V_per_m2": 5.71, "asymmetry": 0.33, "isotope": "95Mo", "quadrupole_coupling_size_MHz": 3.04, "highest_NQR_line_MHz": 0.892}, "Se1": {"Vzz_1e21_V_per_m2": -37.2, "asymmetry": 0.09}, "Se2": {"Vzz_1e21_V_per_m2": -37.4, "asymmetry": 0.13}, "O1": {"Vzz_1e21_V_per_m2": 14.2, "asymmetry": 0.31, "Vzz_axis": "towards a neighbouring Se", "isotope": "17O", "quadrupole_coupling_size_MHz": 8.82, "highest_NQR_line_MHz": 2.6}, "O2": {"Vzz_1e21_V_per_m2": 13.8, "asymmetry": 0.32, "Vzz_axis": "towards a neighbouring Se", "isotope": "17O", "quadrupole_coupling_size_MHz": 8.54, "highest_NQR_line_MHz": 2.51}, "O3": {"Vzz_1e21_V_per_m2": 13.8, "asymmetry": 0.3, "Vzz_axis": "towards a neighbouring Se", "isotope": "17O", "quadrupole_coupling_size_MHz": 8.54, "highest_NQR_line_MHz": 2.52}, "O4": {"Vzz_1e21_V_per_m2": 13.5, "asymmetry": 0.31, "Vzz_axis": "towards a neighbouring Se", "isotope": "17O", "quadrupole_coupling_size_MHz": 8.36, "highest_NQR_line_MHz": 2.46}, "O5": {"Vzz_1e21_V_per_m2": 5.15, "asymmetry": 0.74, "Vzz_axis": "at 25° to its shortest bond (to Mo)", "isotope": "17O", "quadrupole_coupling_size_MHz": 3.19, "highest_NQR_line_MHz": 0.88}, "O6": {"Vzz_1e21_V_per_m2": 13.4, "asymmetry": 0.33, "Vzz_axis": "towards a neighbouring Se", "isotope": "17O", "quadrupole_coupling_size_MHz": 8.29, "highest_NQR_line_MHz": 2.44}, "O7": {"Vzz_1e21_V_per_m2": 13.3, "asymmetry": 0.16, "Vzz_axis": "towards a neighbouring Se", "isotope": "17O", "quadrupole_coupling_size_MHz": 8.24, "highest_NQR_line_MHz": 2.46}, "O8": {"Vzz_1e21_V_per_m2": 3.58, "asymmetry": 0.21, "Vzz_axis": "at 73° to its shortest bond (to Mo)", "isotope": "17O", "quadrupole_coupling_size_MHz": 2.22, "highest_NQR_line_MHz": 0.66}, "O9": {"Vzz_1e21_V_per_m2": 2.35, "asymmetry": 0.09, "Vzz_axis": "at 87° to its shortest bond (to Mo)", "isotope": "17O", "quadrupole_coupling_size_MHz": 1.45, "highest_NQR_line_MHz": 0.436}, "O10": {"Vzz_1e21_V_per_m2": 4.92, "asymmetry": 0.23, "Vzz_axis": "at 26° to its shortest bond (to Mo)", "isotope": "17O", "quadrupole_coupling_size_MHz": 3.04, "highest_NQR_line_MHz": 0.903}, "O11": {"Vzz_1e21_V_per_m2": 3.29, "asymmetry": 0.7, "Vzz_axis": "at 71° to its shortest bond (to Mo)", "isotope": "17O", "quadrupole_coupling_size_MHz": 2.03, "highest_NQR_line_MHz": 0.565}, "O12": {"Vzz_1e21_V_per_m2": -2.96, "asymmetry": 0.9, "Vzz_axis": "at 68° to its shortest bond (to Mo)", "isotope": "17O", "quadrupole_coupling_size_MHz": 1.83, "highest_NQR_line_MHz": 0.493}}}, "structure": {"cell": {"a": 6.907, "b": 7.248, "c": 10.938, "alpha": 99.59, "beta": 100.19, "gamma": 90.06}, "sites": [["Pb", "2i", 0.1565, 0.2069, 0.344], ["Pb", "2i", 0.2551, 0.3623, 0.0105], ["Mo", "2i", 0.3402, 0.058, 0.7043], ["Mo", "2i", 0.3357, 0.554, 0.6966], ["Se", "2i", 0.1132, 0.6908, 0.2825], ["Se", "2i", 0.2097, 0.8587, 0.9662], ["O", "2i", 0.0173, 0.1111, 0.692], ["O", "2i", 0.0246, 0.478, 0.6772], ["O", "2i", 0.0296, 0.1761, 0.1079], ["O", "2i", 0.0665, 0.6317, 0.1217], ["O", "2i", 0.2359, 0.7893, 0.676], ["O", "2i", 0.2932, 0.031, 0.8947], ["O", "2i", 0.3151, 0.6592, 0.9012], ["O", "2i", 0.3074, 0.0622, 0.5462], ["O", "2i", 0.3255, 0.4511, 0.5434], ["O", "2i", 0.3612, 0.3161, 0.7701], ["O", "2i", 0.4122, 0.3872, 0.2557], ["O", "2i", 0.415, -0.0015, 0.2595]], "relaxed_in": "r²SCAN", "starting_structure": "a measured one from the Crystallography Open Database"}, "ground_state": {"method": "r²SCAN", "program": "dft", "energy_above_hull_meV_per_atom": 0, "magnetic_order": "none"}, "notes_on_the_results": {"notes": ["By Löwdin's projections, O1's p orbital along the axis of Vzz holds 1.40 electrons, and the two across it 1.79 each on average; O2's p orbital along the axis of Vzz holds 1.41 electrons, and the two across it 1.78 each on average; O3's p orbital along the axis of Vzz holds 1.40 electrons, and the two across it 1.78 each on average. These counts move charge from anions to cations, so they compare only between sites with like neighbours, and to about 0.03 electron. In our tests such counts followed large changes of a gradient, but not always those of about 10%.", "Where the asymmetry is near 1, Vzz's sign and axis say little."]}, "run_times": {"this_property": ["r²SCAN single point with electric field gradients (36 atoms, 80 k-points): 34 s on 16 vCPUs (AMD EPYC).", "r²SCAN single point (36 atoms, 80 k-points): 46 s on 16 vCPUs (AMD EPYC).", "Together these used 21 vCPU-minutes."]}}